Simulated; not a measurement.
{"title": "the dangling bond of (*Ge)₂(*GeH)Ge• taking I from CF₃I, on Ge(100)-(2×1), with one H on each dimer atom", "sort": "a dangling bond's halogenation", "process": "chemical etching, by neutral molecules or atoms in a vacuum, with no ions, light or solvent", "equation": "(*Ge)₂(*GeH)Ge• + CF₃I(g) → (*Ge)₂(*GeH)GeI + CF₃(g)", "notation": "A star marks an atom that is bound to the rest of the solid, a dot a dangling bond, and (g) one molecule or atom in the gas.", "surface": "Ge(100)-(2×1), with one H on each dimer atom. On the reacting Ge atom, H was taken off, which leaves a dangling bond.", "molecules": ["CF₃I, trifluoroiodomethane"], "series": [{"series": "A dangling bond takes a halogen from a molecule (the surface: Ge(100)-(2×1), with one H on each dimer atom; the site: 1; the atom's end groups: none; the atom's bonds to the solid: 3)", "what_changes": "the etchant", "here": "CF₃I"}, {"series": "A dangling bond takes a halogen from a molecule (the etchant: CF₃I; the atom's end groups: none; the atom's bonds to the solid: 3)", "what_changes": "the surface and its site", "here": "Ge(100)-(2×1), with one H on each dimer atom; site 1; (*Ge)₂(*GeH)Ge"}], "method": {"slab": "The slab was cut from the bulk crystal, with 7 atomic layers and an H-capped back. The lowest 2 layers and their H are held. For this record DFT relaxed all but the 32 held atoms of the slab's 79 (Ge₅₆H₂₃), in a periodic cell of 11.31 by 11.31 Å at 90° (1.28 nm²) that is 30 Å high. The cell's sides and the held atoms' places were set beforehand, with our DFT code, another plane-wave PAW code.", "dft": "Plane-wave PAW DFT in VASP 6.6.1, with a cutoff of 500 eV, a 2×2 mesh of k-points shifted from Γ by 0.5 and 0.5 of a step, Gaussian smearing of 0.01 eV and a dipole correction. Each gas is one molecule in a box, at the same cutoff. The PAW datasets are VASP's C_GW_new, F_GW_new, Ge_GW, Ge_d, H_GW and I, whose projectors are applied in real space on slabs. Of an element's two, the one with the d shell as valence is for its atoms in the bonds that the search named, those that leave, those bound to N, O or F before the step, and a gas's. Structures were converged on r²SCAN+rVV10's own forces, to 0.045 eV/Å unless a doubt says otherwise, by our optimiser, in which a learned potential only chooses the next point. Each energy is then a single point from a fresh start, with its total moment held at a whole number. Where a closed shell on a slab had orbitals that polarise easily, or a narrow gap, a start with opposed moments was tried too, and a triplet if that won, if the gap was narrow or, in r²SCAN+rVV10, if one atom had filled and empty levels close together. A molecule with a small gap was tried at other total moments. Other methods began from r²SCAN+rVV10's moments, and on a slab kept an open shell's total. The lowest state is given, and that search can miss a lower one. The values in HSE06-D3(BJ), rev-vdW-DF2 and RPBE are such single points on r²SCAN+rVV10's structures, and not those methods' own minima or saddles. RPBE has no dispersion term, so can put a state that dispersion binds, as it does a large adsorbed molecule, far too high. Short launches in RPBE start each run, seed its spins, and print the charges of r²SCAN+rVV10's orbitals, which they then hold still. Their energies and forces, of which VASP can warn, aren't used. HSE06's exact exchange is on VASP's coarser grid (PRECFOCK = Fast), which by an estimate puts about 1% of such cases off by 0.02 to 0.05 eV, or over 10% of a small value.", "search": "Paths were searched with the potential PET-MAD (PET-MAD-S 1.6, learned from r²SCAN without spin), with D3(BJ) added. From 1 choice of reacting atoms it relaxed 80 poses with the bonds half made, tried to climb from 16 of them to saddles, and drove the bonds from 10 other starts, and found 4 paths, repeats included. One of the lowest paths was then tried in DFT. A lower path, or another reaction altogether, may exist. Any barrier between the gas and the path's start wasn't searched for in DFT. Beside those counts, a second search from 40 new starts, with another learned potential, offered DFT two further paths. The path that is given came from it. The lowest product was also sought by a second search, from new starts.", "clusters": "A value “on a cluster” is the slab's in HSE06-D3(BJ), plus the named method's less HSE06-D3(BJ)'s on CH9F3Ge4I, which is cut from each structure around the reacting atoms, with H on its 8 cut bonds. A gas is its own cluster. Those runs are PySCF's, all-electron and scalar-relativistic (X2C), with density fitting and no counterpoise correction. The functionals are in x2c-TZVPPall with added diffuse functions, and the VV10 and rVV10 terms are evaluated on densities that were converged without them. Whatever the cluster leaves out, such as most of a molecule's binding by dispersion, stays the hybrid's. As a test of the cut, the change from r²SCAN+rVV10 to HSE06-D3(BJ) in the reaction energy differs by 0.07 eV between cluster and slab, or 16% of that value. In six steps of deposition, ωB97M-V's values on a cluster lay a mean 0.07 eV (6%) from its values on the whole slab in our DFT code, mostly binding more, and 0.19 eV (25%) for one adsorption.", "zero_point_terms": "They are harmonic, from the vibrations of 10 atoms at and around the reacting bonds, with all the others held. DFT's are from central differences of 0.03 Å, which soften the turning of an X–H, so that a free H₂'s or HF's reads up to about 200i cm⁻¹. "}, "known_errors": ["For five abstractions of H from silanes and germane by H or Br atoms in the gas, whose measured activation energies are 0.03 to 0.22 eV, r²SCAN+rVV10 and HSE06-D3(BJ) gave no barrier, and CCSD(T) on r²SCAN+rVV10's paths was 67% too low, so all missed our mark. These checks, and any counts of repeated searches, are from calculations in our DFT code, another code. The quickest 26 of 28 steps that were searched afresh in both codes had the same sort of outcome, though in one a search found only a part of the path. Their r²SCAN+rVV10 barriers and other energies differed by a mean 0.018 eV (under 2%), and by at most 0.05 eV but for two reaction energies (0.13 and 0.28 eV), whose searches probably found different products. The other 2 weren't compared.", "In a random 44 steps with a whole barrier, a harder search from another seed moved that by a mean 0.04 eV (3%), and lowered no highest saddle by over 0.05 eV, but in two it found only a barrier 0.3 or 0.5 eV (5 or 48%) higher. Of eight with a partial or stray path, it lowered one by 1.05 eV (75% of those barriers' mean). Of 11 with no barrier, it gave a saddle in one. ", "Energies are electronic ones, extrapolated to no smearing, with no zero-point, thermal or entropy terms and no spin–orbit coupling. They hold for this slab and coverage, and the slab's size wasn't varied for this case."], "doubts": ["Semilocal DFT spreads an unpaired electron too widely, which usually lowers a radical's barriers, and can remove them."], "reacting_bonds": {"mechanism_searched": "The reacting Ge atom takes I from the molecule, whose rest leaves as a radical.", "site_and_mechanism": "directly", "bonds_to_form": ["Ge49–I84"], "bonds_to_break": ["I84–C80"]}, "outcome": "No barrier was found along this path. DFT followed it downhill to the reacted state. It starts 0.14 eV below the reactants apart, with the gas's nearest atom 3.8 Å from one of the surface's. The gas can also stay whole, as the adsorbed complex, and the barrier from that is unknown. The step's largest rise is from the path's end to the products apart.", "values": [{"quantity": "barrier from the path's start to its end", "definition": "No saddle was found, in r²SCAN+rVV10. The other methods didn't test that.", "eV": {"r²SCAN+rVV10": 0.0}}, {"quantity": "largest rise", "definition": "Each method's own largest rise from one state to a later one, between the reactants and the products, among the states that it calculated. In r²SCAN+rVV10 it's from the path's end to the products apart.", "eV": {"r²SCAN+rVV10": 0.13, "HSE06-D3(BJ)": 0.11, "rev-vdW-DF2": 0.16, "RPBE": 0.0, "ωB97M-V on a cluster": 0.1}, "agreement": "The slab's 3 methods with dispersion span 0.05 eV, or 38% of r²SCAN+rVV10's value.", "zero_point_term_to_add_eV": {"r²SCAN+rVV10": 0.0}}, {"quantity": "adsorption energy", "definition": "The energy of the adsorbed complex less that of the reactants apart. It's negative where the gas binds, before it reacts. Only places near the reacting sites were searched.", "eV": {"r²SCAN+rVV10": -0.49, "HSE06-D3(BJ)": -0.51, "rev-vdW-DF2": -0.49, "RPBE": -0.05, "ωB97M-V on a cluster": -0.24}, "agreement": "The slab's 3 methods with dispersion agree on the sign, and span 0.02 eV, or 4% of r²SCAN+rVV10's value. RPBE, without dispersion, has the same sign as r²SCAN+rVV10.", "zero_point_term_to_add_eV": {"r²SCAN+rVV10": -0.02}}, {"quantity": "reaction energy", "definition": "The energy of the products apart less that of the reactants apart. It's negative where the step releases energy. The surface after was relaxed from this path's end, and may not be in its lowest form.", "eV": {"r²SCAN+rVV10": -0.43, "HSE06-D3(BJ)": -0.56, "rev-vdW-DF2": -0.24, "RPBE": -0.14, "ωB97M-V on a cluster": -0.38}, "agreement": "The slab's 3 methods with dispersion agree on the sign, and span 0.32 eV, or 74% of r²SCAN+rVV10's value. RPBE, without dispersion, has the same sign as r²SCAN+rVV10.", "zero_point_term_to_add_eV": {"r²SCAN+rVV10": -0.02}}, {"quantity": "reaction energy before anything leaves", "definition": "The energy of the path's end less that of the reactants apart.", "eV": {"r²SCAN+rVV10": -0.56, "HSE06-D3(BJ)": -0.67, "rev-vdW-DF2": -0.4, "RPBE": -0.12, "ωB97M-V on a cluster": -0.47}, "agreement": "The slab's 3 methods with dispersion agree on the sign, and span 0.27 eV, or 48% of r²SCAN+rVV10's value. RPBE, without dispersion, has the same sign as r²SCAN+rVV10.", "zero_point_term_to_add_eV": {"r²SCAN+rVV10": -0.02}}, {"quantity": "desorption energy of what leaves", "definition": "The energy of the products apart less that of the path's end. It includes the surface's relaxation afterwards, and no barrier to it was searched for.", "eV": {"r²SCAN+rVV10": 0.13, "HSE06-D3(BJ)": 0.11, "rev-vdW-DF2": 0.16, "RPBE": -0.02, "ωB97M-V on a cluster": 0.1}, "agreement": "The slab's 3 methods with dispersion agree on the sign, and span 0.05 eV, or 38% of r²SCAN+rVV10's value.", "zero_point_term_to_add_eV": {"r²SCAN+rVV10": 0.0}}], "notes": ["A separate search over sites and conformers found no product of this equation alone that lies more than 0.05 eV below this path's."], "states": {"about": "All of these are r²SCAN+rVV10's, unless a key names another method. An atom's number is its place in the cell, and a bonded neighbour is any atom within about 1.3 times the sum of the covalent radii, which at a saddle can be a mere contact. Energies count from the surface before the step, with any arriving gas far away. Stiff vibrations are the harmonic ones above 1300 cm⁻¹, of the atoms around the reacting bonds alone. An atom's moment is that within its Voronoi cell. A slab's gap and edges are those of the whole thin slab at its k-points, surface states and underside included, so they aren't the material's own. Those points omit Γ, so they can overstate even the slab's gap, and serve only to compare states. Where a molecule has no bound empty level, its LUMO is a state of its box. The dipole is the whole cell's, and is positive where its positive end is on top. Bader's charges are left out where their basins were doubtful, and on a slab with covalent bonds between like atoms, where their signs can mislead. Hirshfeld's are on another scale, and are usually several times smaller. ", "in_order": [{"state": "the surface before the step", "is": "a minimum", "stiff_vibrations_per_cm": [2076], "bonded_neighbours_Å": {"Ge49": "Ge41 2.46, Ge42 2.46, Ge52 2.52"}, "hirshfeld_charges_e": {"Ge49": 0.02}, "moments_muB": {"cell": 1.0, "Ge49": 0.58}, "gap_eV": {"r²SCAN+rVV10": 0.74, "HSE06-D3(BJ)": 1.08}, "band_edges_from_the_vacuum_eV": {"r²SCAN+rVV10": {"highest_filled": -4.93, "lowest_empty": -4.2}, "HSE06-D3(BJ)": {"highest_filled": -5.12, "lowest_empty": -4.04}}, "dipole_e_Å": -0.04}, {"state": "the arriving gas", "is": "a molecule of CIF₃", "lengths_Å": {"I84–C80": 2.16}, "bonded_neighbours_Å": {"C80": "F82 1.33, F83 1.33, F81 1.33, I84 2.16", "I84": "C80 2.16"}, "hirshfeld_charges_e": {"C80": 0.25, "I84": 0.01}, "homo_lumo_gap_eV": {"r²SCAN+rVV10": 4.69, "HSE06-D3(BJ)": 5.58}}, {"state": "the adsorbed complex", "is": "a minimum off the path, the lowest that was found with the gas whole, which may lie at another site", "energy_eV": -0.49, "lengths_Å": {"I84–C80": 2.38, "I84–Ge49": 2.81, "I84–Ge41": 4.15}, "stiff_vibrations_per_cm": [2085], "bonded_neighbours_Å": {"Ge41": "Ge49 2.44, Ge56 2.45, Ge36 2.45, Ge33 2.47", "Ge49": "Ge41 2.44, Ge42 2.45, Ge52 2.52, I84 2.81", "C80": "F83 1.33, F81 1.33, F82 1.33, I84 2.38", "I84": "C80 2.38, Ge49 2.81"}, "hirshfeld_charges_e": {"Ge41": -0.01, "Ge49": 0.03, "C80": 0.23, "I84": -0.04}, "moments_muB": {"cell": 1.0, "Ge49": 0.31, "C80": 0.31}, "gap_eV": {"r²SCAN+rVV10": 0.67, "HSE06-D3(BJ)": 0.99}, "dipole_e_Å": -0.32}, {"state": "the path's start", "is": "no minimum, but the point from which DFT's free relaxation began, as the potential's search placed it", "energy_eV": -0.14, "lengths_Å": {"Ge49–I84": 4.54, "I84–C80": 2.17}}, {"state": "the path's end", "is": "a minimum", "energy_eV": -0.56, "lengths_Å": {"Ge49–I84": 2.57, "I84–C80": 3.29}, "stiff_vibrations_per_cm": [2088], "bonded_neighbours_Å": {"Ge49": "Ge42 2.45, Ge41 2.45, Ge52 2.51, I84 2.57", "C80": "F82 1.32, F83 1.32, F81 1.32", "I84": "Ge49 2.57"}, "hirshfeld_charges_e": {"Ge49": 0.05, "C80": 0.24, "I84": -0.1}, "moments_muB": {"cell": 1.0, "C80": 0.69}, "gap_eV": {"r²SCAN+rVV10": 1.39, "HSE06-D3(BJ)": 1.75}, "dipole_e_Å": -0.27}, {"state": "the surface after the step", "is": "a minimum", "lengths_Å": {"Ge49–I84": 2.56}, "stiff_vibrations_per_cm": [2088], "bonded_neighbours_Å": {"Ge49": "Ge42 2.45, Ge41 2.45, Ge52 2.51, I84 2.56", "I84": "Ge49 2.56"}, "hirshfeld_charges_e": {"Ge49": 0.05, "I84": -0.1}, "gap_eV": {"r²SCAN+rVV10": 1.39, "HSE06-D3(BJ)": 1.75}, "band_edges_from_the_vacuum_eV": {"r²SCAN+rVV10": {"highest_filled": -5.19, "lowest_empty": -3.8}, "HSE06-D3(BJ)": {"highest_filled": -5.39, "lowest_empty": -3.64}}, "dipole_e_Å": -0.21}, {"state": "the leaving gas", "is": "a molecule of CF₃", "bonded_neighbours_Å": {"C80": "F83 1.32, F81 1.32, F82 1.32"}, "hirshfeld_charges_e": {"C80": 0.25}, "moments_muB": {"molecule": 1.0, "C80": 0.74}, "homo_lumo_gap_eV": {"r²SCAN+rVV10": 3.85, "HSE06-D3(BJ)": 4.78}}]}, "structures": {"about": "Positions in Å of the reacting groups and the atoms that hold them, with the vacuum along +z. The minima and saddles are r²SCAN+rVV10's. The slab is periodic in its plane, so two bonded atoms may be printed a cell apart.", "the path's start": "Ge41 4.32 4.17 14.03; Ge42 7.14 6.99 14.03; Ge49 6.18 5.13 15.32; Ge52 7.96 3.35 15.29; C80 3.85 7.43 21.17; F81 2.53 7.25 21.20; F82 4.38 6.84 22.23; F83 4.09 8.74 21.25; I84 4.69 6.63 19.34", "the path's end": "Ge41 4.29 4.15 14.00; Ge42 7.17 7.02 14.00; Ge49 6.19 5.13 15.21; Ge52 7.96 3.35 15.30; C80 3.29 7.36 19.55; F81 2.07 7.10 19.11; F82 3.47 6.87 20.76; F83 3.53 8.66 19.53; I84 5.42 5.87 17.55"}, "run_times": ["search for the step's paths with the learned potential PET-MAD and D3(BJ) (84 atoms): 2,327 s on 16 vCPUs (AMD EPYC).", "starts for a second search with the learned potential PET-MAD and D3(BJ) (84 atoms): 257 s on 8 vCPUs (AMD EPYC).", "searches for saddles and their ends with a learned potential, and not DFT (84 atoms): 39 s on one shared H100.", "single points on a second search's paths with the learned potential PET-MAD and D3(BJ) (84 atoms): 92 s on 4 vCPUs (AMD EPYC).", "search for the lowest product with the learned potential PET-MAD and D3(BJ) (84 atoms): 129 s on 16 vCPUs (AMD EPYC).", "first guesses at the step's saddles with the learned potential PET-MAD and D3(BJ) (84 atoms): 236 s on 16 vCPUs (AMD EPYC).", "relaxations with a learned potential, and not DFT (80 atoms): 16 s on one shared H100.", "checks of the proposed structures with the learned potential PET-MAD and D3(BJ) (84 atoms): 37 s on 8 vCPUs (AMD EPYC).", "single points of a molecule or a capped cluster in HSE06-D3(BJ), ωB97M-V, r²SCAN+rVV10, in a triple-zeta basis, in PySCF, 4 runs (4 to 14 atoms): 82 to 263 s each on 8 vCPUs (AMD EPYC, Intel Xeon).", "single points of a molecule or a capped cluster in HSE06-D3(BJ), ωB97M-V, r²SCAN+rVV10, in a triple-zeta basis, in PySCF, 2 runs (18 atoms): 507 to 560 s each on 16 vCPUs (AMD EPYC, Intel Xeon)."]}